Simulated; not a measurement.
{"formula": "Ta4W3Pd", "space_group": "Pmmm", "property": "optical response and colour of a metal", "method": {"name": "r²SCAN", "program": "dft", "known_error": "In our tests on 21 metals, its reflectance near 633 nm missed the measured one by 4 percentage points in the median, but by 19 to 28 in copper, TiN and AuAl₂, and in an earlier test by 38 in VN."}, "notes": ["The spectrum is that of independent particles, without local fields or spin–orbit coupling. The free electrons' damping isn't calculated, but taken as 0.1 eV. The transitions between bands are smeared by 0.1 eV, and their lifetimes, which would smooth peaks and dips, are left out.", "A reflectance is a flat surface's at normal incidence, and the colour is that of its mirror reflection in daylight. They and ε are means over polarisations. The film is free-standing and has that mean ε, and the sunlight is AM1.5G. The sphere is far smaller than the wavelength, and a value for a range is a mean over photon energy.", "The lowest plasmon is taken as the first energy at which ε₁ rises through zero with an ε₂ under 2, or under 5 if that zero is sharp. The strongest peak of energy loss can lie far higher. Over 8 eV ε₁ often grazes zero, so the plasmon can be many eV wide, and another zero could have counted. Its energy hasn't been tested against measurement."], "values": {"unscreened_plasma_energy_of_free_electrons_eV": 4.58, "least_unscreened_plasma_energy_over_polarisations_eV": 4.35, "polarisation_of_plasmon_and_onset": "along a", "lowest_plasmon_eV": 23.23, "interband_onset_eV": null, "reflectance_percent": {"450 nm": 53, "550 nm": 60, "633 nm": 63, "650 nm": 63}, "permittivity_at_633_nm": {"ε1": -5.4, "ε2": 30}, "interband_ε2": {"0.5 eV": 86, "0.75 eV": 62, "1 eV": 50, "1.25 eV": 46, "1.5 eV": 36, "2 eV": 29, "3 eV": 16, "5 eV": 16}, "plasmonic_quality_−ε1/ε2_at_633_nm": 0.18, "colour_CIELAB": {"L*": 82, "a*": 0, "b*": 7, "C*": 7}, "sunlight_absorbed_by_an_opaque_piece_percent": 36, "daylight_through_a_10_nm_film_percent": 17, "width_of_hyperbolic_range_eV": 0.0, "absorption_of_a_small_sphere_in_water_um2_per_um3": {"400 to 700 nm": 13, "700 to 1350 nm": 3.6}, "mean_interband_ε2_from_800_to_2500_nm": 53}, "structure": {"cell": {"a": 3.247, "b": 4.567, "c": 9.028}, "sites": [["Ta", "1a", 0, 0, 0], ["Ta", "1c", 0, 0, 0.5], ["Ta", "2r", 0, 0.5, 0.2461], ["W", "1f", 0.5, 0.5, 0], ["W", "2s", 0.5, 0, 0.2555], ["Pd", "1h", 0.5, 0.5, 0.5]], "relaxed_in": "r²SCAN", "starting_structure": "a calculated one from the Alexandria database"}, "ground_state": {"method": "r²SCAN", "program": "dft", "energy_above_hull_meV_per_atom": 63, "magnetic_order": "none"}, "notes_on_the_results": {"notes": ["The free electrons' plasma energy is 4.58 eV (4.9 along a, 4.3 along b and 4.5 along c). The plasmon is given for light polarised along a, where the crystal conducts best. That polarisation's ε₁ first rises through zero at 3.41 eV, but with an ε₂ of 13 that is too damped to count as a plasmon. The lowest zero that is sharp, or has little loss, is the plasmon at 23.23 eV.", "For light polarised along a, the ε₂ of the transitions between bands is already over 1 at 0.3 eV, the lowest energy that is looked at, so no onset is given. A clear window, in which it stays under 1 just above the plasmon, is looked for only where the plasmon lies under 5 eV.", "At 633 nm, depending on the polarisation, it reflects 64% along a, 65% along b and 60% along c, a contrast of 5 points.", "The absorption of a small sphere of it in water has no strong, clear peak between 0.5 and 5 eV, but rises to 32 μm² per μm³ by 5 eV. The sphere's plasmon needs ε₁ near −3.5 and a small ε₂.", "From 2.71 eV to 3.41 eV, ε₁ is negative for one polarisation and positive for another, and that is the widest of several such stretches. But to count as hyperbolic it has to be larger in size than ε₂ in both, and no such range is 0.05 eV wide. Within that stretch it comes nearest at 3.18 eV, where ε is −1.9 + 14i along a, 2.1 + 16i along b and 1.8 + 16i along c."]}, "run_times": {"this_property": ["r²SCAN single point with independent-particle optics (8 atoms, 440 k-points, 220-point k-mesh for the optics, 139 bands, k·p interpolation between the k-points): 3.1 min on 4 vCPUs (Intel Xeon)."]}}